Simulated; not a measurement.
{"reaction": "[Cr(C₂H₃O₂)(H₂O)₅]²⁺ ⇌ [Cr(C₂H₃O₂)(OH)(H₂O)₄]⁺ + H⁺", "what": "Loss of a proton from Cr(III) with 1 × acetate, at a net charge of +2", "ligand": {"name": "acetate", "as_a_neutral_molecule": "C₂H₄O₂", "SMILES_without_its_movable_protons,_and_with_its_donors_numbered": "[O-:1]C(C)=[O:2]"}, "about": "An equilibrium in water at 25 °C and infinite dilution, of the sort that decides what wet etches, cleans and polishes dissolve and keep in solution. A complex here has one central atom, and is given in its lowest form found, with whatever number of bound waters that has. Ions and ligands are crossed to fill series, so many of these species would really precipitate, polymerise or react further, or form too slowly to be seen, and none of that is considered.", "series": ["Loss of a proton from M(III) with 1 × acetate, at a net charge of +2", "Loss of a proton from Cr(III) with 1 × L, at a net charge of +2", "Loss of a proton from Cr(III) with n × acetate, at a net charge of +3 − n", "Loss of a proton from Cr(III) with 1 × acetate, at a net charge of q"], "method": {"solvent": "There are two models of the water, both inside a continuum. The fuller one gives each solute 12 explicit outer waters, beyond any that are bound to its centre. The other has no outer waters. The continuum has no hydrogen bonds, and hydrates small or highly charged ions too weakly, so without outer waters a reaction that neutralises charge is often too favourable by many powers of ten.", "structures": "The learned potential OrbMol-v2, with a cheap continuum and corrections from DFT, searched the number of bound waters, the donors, the protons' places, the shape and the conformation. The lowest forms were then relaxed in B3LYP-D4 by PySCF, in C-PCM water with SMD's radii, with def2-SVP on H to F, def2-TZVP on heavier atoms (less the main groups' f functions), and diffuse functions on N, chalcogens and halogens. They were ranked by their free energy in ωB97M-V, the main method, less 8 kJ/mol for each bound water, which is our estimate of its gain from outer waters. The lowest was given outer waters, as were any close second and any likely form with one or two more bound waters, which may last only among outer ones. The lowest of those was then taken, by that method and the potential's vibrations, or by DFT's own where those were in doubt. It's used in every method. The model with no outer waters uses the form from which that cluster was begun, which needn't be its own lowest. Except under its clusters, a species is described below as it is with no outer waters.", "outer_waters": "The learned potential searched about 250 arrangements of the outer waters on that form, and B3LYP-D4 relaxed the whole of the likeliest cluster in which the solute keeps its protons and ligands. Its vibrations are from one-sided differences of DFT's forces, less the potential's estimate of their anharmonic error. A solute X has the chemical potential of X(H₂O)₁₂, less that of (H₂O)₁₂ at a twelfth of the liquid's concentration. One minimum so stands for the liquid's many arrangements. Bound waters may come off as it relaxes, which leaves more than 12 outer ones, and those further ones are subtracted at water's own chemical potential. The solute's conformation isn't searched again among the waters, so it may keep an inner hydrogen bond that they would really open. A free ligand, or an ion with only water's ligands, usually has the mean of two or three independent searches. Any CCSD(T) value with outer waters is ωB97M-V's, plus what CCSD(T) changes in the reaction without them, in which each proton is for this counted as H₃O⁺ less H₂O. There is none if a species has another form among the waters.", "free_energies": "All methods share the terms for nuclear motion: a rigid rotor with B3LYP-D4's unscaled harmonic vibrations, from differences of its forces, with Grimme's free-rotor entropy for modes under about 100 cm⁻¹. Small imaginary wavenumbers, which waters' nearly free turns often give, count as real. The terms include the spin's multiplicity and the symmetry number, which for a complex and its clusters is that of its donors on the nearest ideal polyhedron, halved if it's chiral and its ligand isn't. A linear complex has the whole molecule's, if that is larger. Other forms, conformers and orbital degeneracy aren't counted. Solutes are at 1 mol/L, and water is the pure liquid.", "energies": "Final energies are single points by PySCF, in the def2-TZVPD basis with density fitting, in SMD's continuum of water at 25 °C, with SMD18's radii for Br and I and at least 2 Å for each metal. Elements past Kr have def2's scalar-relativistic core potentials, and there is no other relativity, no spin–orbit coupling and no counterpoise correction. The second continuum is C-PCM, with 1.2 times the van der Waals radii (1.32 Å for H, and at least 2.4 Å for metals) and no surface tensions. The values in a vacuum are on the same structures. There most ions with two or more negative charges don't bind their last electrons, which only the basis holds in. Open shells are unrestricted. Several fillings of the centre's open shell were tried where its levels lie close.", "water": "With outer waters, a water molecule's chemical potential is the step from (H₂O)₁₂ to (H₂O)₁₃, by the means of about 16 searches of each. Without them, it's that of one molecule in the continuum, at 55.34 mol/L.", "protons": "With outer waters, the proton's chemical potential is calculated, as the step from (H₂O)₁₂ to H⁺(H₂O)₁₂. Without them it isn't calculated: its hydration free energy is −1112.5 kJ/mol, which Tissandier and colleagues derived from measurements (as given by Kelly, Cramer and Truhlar, J. Phys. Chem. B 111, 408).", "properties": "Charges, spins and Wiberg's bond orders are of ωB97M-V's orbitals in SMD, in intrinsic atomic orbitals that are built on the free atoms' Hartree–Fock orbitals. The frontier levels are that calculation's too, where the lowest empty one is often a diffuse state, and the dipole is about the centre of mass.", "tests": "Of 464 species that were searched again with twice the starts, 13 came out over 14 kJ/mol lower with outer waters, which is 2.5 powers of ten in a constant, and 13 as much higher. The largest fall was 25 kJ/mol. Of 925 searches of outer waters on ions that had several, 1 ended over 25 kJ/mol above their middle one, or the lower of two. Such a stray is left out, but wouldn't be noticed in a complex with a ligand, which nearly always has only one. In 189 reactions with no outer waters, ωB97M-V/def2-QZVPPD was 2.9 kJ/mol from the main method on average (4.2% of their free energies' mean size). In 189 reactions with no outer waters, ωB97M-V by Psi4 was 0.9 kJ/mol from the main method on average (1.3% of their free energies' mean size).", "runs": "The runs below include those on rival forms, whose warnings needn't apply to the forms that are used."}, "results": [{"model": "with 12 outer waters", "equation": "[Cr(C₂H₃O₂)(H₂O)₅]²⁺ ⇌ [Cr(C₂H₃O₂)(OH)(H₂O)₄]⁺ + H⁺", "known_error": "Against 183 pKa values of complexes and oxoacids that were measured, or follow from measured constants, ωB97M-V's values with 12 outer waters were 1.6 powers of ten off on average (26% of their mean size), with a mean error of −0.3. The other methods' average misses were: PBE0-D3(BJ) 2.2, r²SCAN-D4 2.6, CCSD(T) 2.1 (on 81). Between like-charged cases that differ only in the ion or the ligand, the 1548 changes were off by 55% of their measured mean size, and 90% of the 1221 of a power of ten or more had the right sign. Within one oxidation state, the 563 changes were off by 80% of their measured mean size, and 85% of the 362 of a power of ten or more had the right sign. The check of ωB97M-V, whose marks were 2 powers of ten, 50% and 85%, was missed. For the 27 with this case's charges, the mean error was −0.4, with a standard deviation of 1.6. For the 7 with this ion, the mean error was −0.6, with a standard deviation of 1.5. Too few have this ligand to give an error for those.", "scatter": "Independent searches of one solute's outer waters scatter by about 6 kJ/mol, which here is a standard deviation of about 1.4 in the value.", "pKa": {"ωB97M-V": 4.0, "PBE0-D3(BJ)": 2.2, "r²SCAN-D4": 1.9}, "agreement": "The 3 methods agree in sign, and span 2.1, or 52% of ωB97M-V's value. They share the structures and the model of the water, whose errors aren't in that spread."}, {"model": "with no outer waters", "equation": "[Cr(C₂H₃O₂)(H₂O)₅]²⁺ ⇌ [Cr(C₂H₃O₂)(OH)(H₂O)₄]⁺ + H⁺", "known_error": "Against 184 pKa values of complexes and oxoacids that were measured, or follow from measured constants, ωB97M-V's values with no outer waters were 3.7 powers of ten off on average (61% of their mean size), with a mean error of −1.6. The other methods' average misses were: PBE0-D3(BJ) 3.7, r²SCAN-D4 3.6, LC-ωPBE-D3(BJ) 3.8, CCSD(T) 4.3 (on 98). Between like-charged cases that differ only in the ion or the ligand, the 1583 changes were off by 91% of their measured mean size, and 87% of the 1256 of a power of ten or more had the right sign. Within one oxidation state, the 564 changes were off by 118% of their measured mean size, and 85% of the 363 of a power of ten or more had the right sign. The check of ωB97M-V, whose marks were 2 powers of ten, 50% and 85%, was missed. For the 27 with this case's charges, the mean error was −3.1, with a standard deviation of 2.6. For the 7 with this ion, the mean error was −4.5, with a standard deviation of 3.0. Too few have this ligand to give an error for those.", "pKa": {"ωB97M-V": -2.2, "PBE0-D3(BJ)": 0.4, "r²SCAN-D4": -1.3, "LC-ωPBE-D3(BJ)": 0.6}, "agreement": "The 4 methods differ in sign, and span 2.8, or 127% of ωB97M-V's value. They share the structures and the model of the water, whose errors aren't in that spread.", "in_another_continuum": {"ωB97M-V in C-PCM": -6.6}}], "free_energy's_parts_kJ_per_mol": {"ωB97M-V energy in a vacuum": 552.0, "ωB97M-V SMD solvation": 605.2, "the protons' cited hydration": -1112.5, "B3LYP-D4 nuclear motion, with spin and symmetry": -57.1, "total with no outer waters": -12.4, "ωB97M-V change to the model with outer waters": 35.0, "total with 12 outer waters": 22.6}, "species": [{"species": "[Cr(C₂H₃O₂)(H₂O)₅]²⁺", "spin": "quartet", "spins_tried": ["quartet"], "ωB97M-V_⟨S²⟩": 3.765, "coordination_number": 6, "shape": "octahedral", "opposite_each_other": ["H₂O and H₂O", "H₂O and H₂O", "H₂O and carboxyl O of C₂H₃O₂"], "bonds_to_the_centre": [{"donor": "carboxyl O of C₂H₃O₂", "B3LYP-D4_lengths_Å": [1.92], "ωB97M-V_bond_orders": [0.5]}, {"donor": "H₂O", "B3LYP-D4_lengths_Å": [1.976, 2.013, 2.015, 2.016, 2.035], "ωB97M-V_bond_orders": [0.4, 0.34, 0.34, 0.33, 0.3]}], "ωB97M-V_charges_e": {"Cr": 1.59, "C₂H₃O₂": -0.53, "H₂O, on average": 0.19}, "ωB97M-V_spin_on_the_centre": 2.94, "most_positive_proton": {"on": "O", "ωB97M-V_charge_e": 0.452, "B3LYP-D4_bond_length_Å": 0.974}, "ωB97M-V_levels_eV": {"highest filled": -10.814, "lowest empty": -0.162}, "ωB97M-V_dipole_D": 12.93, "ωB97M-V_SMD_solvation_energy_kJ_per_mol": -943.2, "B3LYP-D4_zero_point_energy_kJ_per_mol": 466.4, "symmetry_number": 4, "searched": {"relaxations by the learned potential": 528, "constitutions ranked by DFT": 31, "forms that DFT began to relax": 9}, "B3LYP-D4_harmonic_wavenumbers_cm⁻¹": "29 42 75 99 115 141 152 157 164 176 183 190 197 203 230 236 266 323 384 394 415 422 441 456 468 489 512 527 565 613 677 702 716 726 748 763 943 1024 1046 1067 1332 1402 1407 1419 1530 1576 1583 1590 1601 1622 2723 3049 3131 3173 3710 3712 3715 3721 3755 3782 3784 3790 3795", "B3LYP-D4_atoms_Å": "Cr 0.000 0.000 0.000; O 0.288 1.493 -1.174; C -0.546 2.313 -1.736; C 0.084 3.413 -2.543; O -1.784 2.208 -1.625; H 0.721 2.971 -3.324; H 0.736 4.012 -1.887; H -0.681 4.054 -2.998; O -0.222 -1.583 1.260; O 2.002 -0.135 0.194; O -0.117 1.183 1.624; O 0.103 -1.329 -1.512; O -1.957 0.088 -0.252; H 0.045 -1.463 2.188; H 0.133 -2.443 0.974; H 2.357 -0.570 0.989; H 2.526 0.673 0.052; H 0.683 1.698 1.835; H -0.864 1.808 1.656; H 0.900 -1.280 -2.070; H -0.658 -1.361 -2.118; H -2.119 0.955 -0.776; H -2.510 0.095 0.548", "its_clusters_with_outer_waters": [{"hydrogen_bonds_given_to_the_outer_waters": 9, "hydrogen_bonds_taken_from_them": 2, "ωB97M-V_charge_on_them_e": 0.74, "B3LYP-D4_bonds_to_the_centre_Å": {"carboxyl O of C₂H₃O₂": [1.981], "H₂O": [1.989, 1.993, 1.995, 1.999, 2.015]}, "ωB97M-V_chemical_potential_less_that_with_no_outer_waters_kJ_per_mol": -67.9}], "the_first_cluster's_B3LYP-D4_atoms_Å": "Cr 0.000 0.000 0.000; O 0.998 1.192 -1.227; C 0.563 2.112 -2.031; C 1.630 2.933 -2.709; O -0.646 2.334 -2.234; H 2.409 2.274 -3.119; H 2.107 3.579 -1.954; H 1.201 3.559 -3.501; O -0.981 -1.168 1.292; O 1.741 -0.497 0.834; O -0.303 1.571 1.182; O 0.228 -1.571 -1.241; O -1.709 0.362 -0.964; H -0.883 -0.935 2.263; H -0.822 -2.155 1.209; H 1.833 -1.066 1.648; H 2.469 0.170 0.805; H 0.487 1.911 1.709; H -1.097 1.575 1.791; H 0.905 -2.226 -0.930; H -0.613 -2.104 -1.336; H -1.565 1.215 -1.473; H -2.525 0.393 -0.404; O -3.600 -0.084 0.889; H -4.463 -0.498 0.733; H -2.989 -0.804 1.137; O 3.309 1.609 0.322; H 4.204 1.582 -0.048; H 2.693 1.648 -0.440; O 1.846 -3.496 -0.217; H 2.205 -4.191 -0.792; H 2.603 -3.160 0.288; O -3.486 3.906 3.637; H -2.979 4.675 3.331; H -3.505 3.997 4.603; O 1.686 0.352 4.339; H 2.042 0.408 5.238; H 2.031 -0.491 3.959; O 1.776 2.427 2.533; H 2.481 2.247 1.878; H 1.859 1.717 3.213; O -1.925 -3.158 -1.239; H -2.751 -2.663 -1.124; H -1.721 -3.517 -0.352; O -0.909 -0.506 3.859; H -0.038 -0.116 4.104; H -1.513 0.256 3.708; O -0.160 -3.221 3.871; H -0.195 -3.714 4.705; H -0.627 -2.374 4.034; O 2.125 -1.986 2.998; H 1.378 -2.547 3.325; H 2.910 -2.553 2.980; O -0.554 -3.780 1.187; H 0.344 -3.820 0.790; H -0.428 -3.833 2.159; O -2.418 1.523 2.800; H -2.808 2.380 3.099; H -3.078 1.085 2.221"}, {"species": "[Cr(C₂H₃O₂)(OH)(H₂O)₄]⁺", "spin": "quartet", "spins_tried": ["quartet"], "ωB97M-V_⟨S²⟩": 3.768, "coordination_number": 6, "shape": "octahedral", "opposite_each_other": ["H₂O and H₂O", "H₂O and OH", "H₂O and carboxyl O of C₂H₃O₂"], "bonds_to_the_centre": [{"donor": "carboxyl O of C₂H₃O₂", "B3LYP-D4_lengths_Å": [1.949], "ωB97M-V_bond_orders": [0.45]}, {"donor": "OH", "B3LYP-D4_lengths_Å": [1.866], "ωB97M-V_bond_orders": [0.68]}, {"donor": "H₂O", "B3LYP-D4_lengths_Å": [2.015, 2.056, 2.058, 2.096], "ωB97M-V_bond_orders": [0.35, 0.28, 0.3, 0.24]}], "ωB97M-V_charges_e": {"Cr": 1.54, "C₂H₃O₂": -0.57, "H₂O, on average": 0.15, "OH": -0.56}, "ωB97M-V_spin_on_the_centre": 2.91, "most_positive_proton": {"on": "O", "ωB97M-V_charge_e": 0.444, "B3LYP-D4_bond_length_Å": 0.972}, "ωB97M-V_levels_eV": {"highest filled": -10.1, "lowest empty": 0.48}, "ωB97M-V_dipole_D": 10.02, "ωB97M-V_SMD_solvation_energy_kJ_per_mol": -338.0, "B3LYP-D4_zero_point_energy_kJ_per_mol": 432.0, "symmetry_number": 1, "searched": {"relaxations by the learned potential": 176, "constitutions ranked by DFT": 14, "forms that DFT began to relax": 9}, "B3LYP-D4_harmonic_wavenumbers_cm⁻¹": "32 34 61 72 99 123 134 149 154 157 176 185 195 205 226 239 268 312 347 379 394 429 466 480 484 516 551 590 616 673 679 691 700 725 761 938 1025 1046 1071 1337 1405 1421 1422 1554 1578 1593 1596 1614 2814 3048 3129 3170 3727 3731 3736 3769 3791 3798 3806 3810", "B3LYP-D4_atoms_Å": "Cr 0.000 0.000 0.000; O 1.246 0.245 1.479; C 2.374 -0.328 1.740; C 3.100 0.193 2.951; O 2.850 -1.255 1.049; H 2.450 0.098 3.834; H 3.310 1.265 2.812; H 4.037 -0.353 3.115; O 1.194 1.182 -1.254; O -1.192 -1.070 0.959; O -1.310 -0.126 -1.580; O 1.046 -1.559 -0.732; O -0.889 1.770 0.559; H 2.058 0.811 -1.501; H 1.370 2.086 -0.944; H -0.887 -1.261 1.859; H -2.245 -0.279 -1.357; H -1.295 0.602 -2.225; H 0.574 -2.406 -0.673; H 1.847 -1.617 -0.105; H -0.597 2.118 1.419; H -1.861 1.748 0.598", "its_clusters_with_outer_waters": [{"hydrogen_bonds_given_to_the_outer_waters": 7, "hydrogen_bonds_taken_from_them": 4, "ωB97M-V_charge_on_them_e": 0.32, "B3LYP-D4_bonds_to_the_centre_Å": {"carboxyl O of C₂H₃O₂": [1.981], "OH": [1.928], "H₂O": [2.023, 2.023, 2.028, 2.039]}, "ωB97M-V_chemical_potential_less_that_with_no_outer_waters_kJ_per_mol": -39.9}], "the_first_cluster's_B3LYP-D4_atoms_Å": "Cr 0.000 0.000 0.000; O 1.028 -0.428 1.638; C 2.083 -1.143 1.789; C 2.794 -1.019 3.110; O 2.540 -1.895 0.891; H 2.077 -0.864 3.927; H 3.446 -0.130 3.059; H 3.420 -1.900 3.303; O 1.593 1.056 -0.711; O -1.552 -0.983 0.584; O -1.015 0.461 -1.694; O 0.771 -1.596 -0.974; O -0.637 1.655 0.972; H 1.910 0.806 -1.633; H 1.473 2.033 -0.681; H -1.609 -1.075 1.547; H -1.999 0.409 -1.597; H -0.797 1.296 -2.209; H 0.113 -2.340 -1.019; H 1.524 -1.893 -0.379; H -0.072 2.442 0.767; H -1.571 1.959 0.750; O -1.311 -3.286 -0.745; H -1.907 -3.285 -1.509; H -1.580 -2.497 -0.198; O -3.527 0.094 -0.803; H -2.954 -0.425 -0.169; H -4.173 -0.524 -1.175; O 4.472 -1.352 -2.875; H 4.710 -1.456 -1.919; H 5.282 -1.037 -3.304; O -0.555 2.541 -3.249; H 0.402 2.769 -3.381; H -0.856 2.176 -4.111; O 2.101 3.044 -3.585; H 2.363 2.095 -3.510; H 2.330 3.304 -4.490; O -1.535 4.252 -1.437; H -1.289 3.712 -2.230; H -1.809 5.119 -1.772; O 0.091 -0.795 -4.044; H -0.353 -0.600 -3.195; H -0.328 -0.169 -4.671; O 5.045 -1.613 -0.205; H 5.585 -2.394 -0.006; H 4.193 -1.765 0.266; O -2.997 2.607 0.268; H -2.633 3.217 -0.414; H -3.377 1.846 -0.219; O 2.405 0.389 -3.123; H 3.163 -0.247 -3.067; H 1.644 -0.093 -3.532; O -1.203 1.203 -5.597; H -0.805 1.530 -6.419; H -2.135 1.041 -5.815; O 0.820 3.630 -0.157; H 1.318 4.352 0.252; H 0.046 4.038 -0.616"}], "run_times": ["a search by a learned potential (OrbMol-v2, with a cheap continuum), with single points by B3LYP-D4 in C-PCM water in PySCF, 2 runs (3 to 26 atoms): 18 to 507 s each on 8 vCPUs (AMD EPYC).", "relaxation of the likeliest forms by B3LYP-D4 in C-PCM water, in PySCF, 2 runs (22 to 23 atoms): 1,215 to 1,297 s each on 8 vCPUs (AMD EPYC, Intel Xeon).", "a search by a learned potential (OrbMol-v2, with a cheap continuum), with single points and forces by B3LYP-D4 in C-PCM water in PySCF, 3 runs (23 to 26 atoms): 525 to 861 s each on 8 vCPUs (AMD EPYC, Intel Xeon).", "relaxation of the likeliest forms by B3LYP-D4 in C-PCM water, in PySCF (3 atoms): 17 s on 4 vCPUs (AMD EPYC).", "vibrations by B3LYP-D4 in C-PCM water, in PySCF (3 atoms): 5 s on 4 vCPUs (AMD EPYC).", "def2-TZVPD single points in PySCF, in four functionals in SMD water, and in ωB97M-V also in C-PCM and a vacuum, 7 runs (3 to 23 atoms): 11 to 1,521 s each on 4 vCPUs (AMD EPYC).", "vibrations by B3LYP-D4 in C-PCM water, in PySCF, 2 runs (22 to 23 atoms): 805 to 911 s each on 16 vCPUs (AMD EPYC, Intel Xeon).", "a search of outer waters by a learned potential (OrbMol-v2, with a cheap continuum), 2 runs (58 to 59 atoms): 1,150 to 1,392 s each on 32 vCPUs (AMD EPYC).", "relaxation with outer waters by B3LYP-D4 in C-PCM water, in PySCF, 2 runs (58 to 59 atoms): 807 to 1,473 s each on 32 vCPUs (AMD EPYC).", "vibrations with outer waters by B3LYP-D4 in C-PCM water, in PySCF, 8 runs (58 to 59 atoms): 1,736 to 2,933 s each on 32 vCPUs (AMD EPYC, Intel Xeon).", "def2-TZVPD single points in PySCF, in three functionals in SMD water, 2 runs (58 to 59 atoms): 1,095 to 1,400 s each on 32 vCPUs (AMD EPYC, Intel Xeon)."]}